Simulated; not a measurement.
{"formula": "MgCo4Al8", "space_group": "I4/mmm", "property": "orbital make-up of the electronic states", "method": {"name": "r²SCAN, with Löwdin's projections of the states", "program": "our DFT code", "known_error": "In our tests on 61 crystals, our DFT code and VASP agreed within 0.05 eV on a centre and 1 point on a share nine times in ten, but another choice of orbitals often changes a share by 10 to 60% of itself, and typically moves a centre by 0.1 eV, or by 0.3 for an early metal's d and 0.7 for a metal's p."}, "notes": ["Our DFT code projects the states on free atoms' orbitals, made orthogonal by Löwdin's method, and our own script averages over energy, so counts and shares are approximate.", "A shell's centre is the mean energy of the middle 80% of its filled states, over all its element's atoms, and its marks are the means around their 10% and 90% points. Its count includes its share of the bonds, so a formally empty shell has one too.", "Energies are from the Fermi level, and states are counted down to −12 eV, or −17 for Al 3p. A shell may have gaps between its marks, so its centre is a mean and needn't be a level. Weight in a distant band can pull a mark far out, and the centre too.", "Densities of states are of both spins, and are converged to about 5%, except beside narrow peaks and in dips. Those at the Fermi level are averaged over about 0.1 eV, so beside a steep edge they take in its tail.", "The rest of the states lies in shells that aren't named, such as most elements' outer s, or in no orbital, as between the atoms. Most metals' empty p shells aren't projected on, so their neighbours' counts and shares take in part of that weight.", "The remaining notes are on the crystal's structure and ground state.", "r²SCAN puts the magnetic metals Cr, Fe and Co too low in energy beside many of their compounds, so one that has been made can seem unstable, most of all where that element is among its competing phases.", "r²SCAN can give a metal moments that are too large, or that the real one lacks, and can choose the wrong order."], "caution": "The crystal's structure or ground state is in some doubt; see the notes after the results.", "values": {"filled_shells": {"Co 3d": {"electrons_per_atom": 8.1, "centre_eV": -1.86, "lower_mark_eV": -3.7, "upper_mark_eV": -0.5}, "Al 3p": {"electrons_per_atom": 2.4, "centre_eV": -4.04, "lower_mark_eV": -8.2, "upper_mark_eV": -0.9}}, "states_at_the_fermi_level_per_eV_per_atom": 0.43, "mean_states_per_eV_per_atom_in_ranges_from_the_fermi_level": {"−1.5 to 0 eV": 0.81, "−0.3 to 0 eV": 0.59, "0 to 0.3 eV": 0.43, "0 to 1.5 eV": 0.35}, "shares_at_the_fermi_level_percent": {"Co 3d": 54, "Al 3p": 35, "the rest": 11}, "states_at_the_fermi_level_per_eV_per_atom_of_its_element": {"Co 3d": 0.76, "Al 3p": 0.24}}, "structure": {"cell": {"a": 8.393, "c": 5.052}, "sites": [["Mg", "2a", 0, 0, 0], ["Co", "8f", 0.25, 0.25, 0.25], ["Al", "8i", 0.3349, 0, 0], ["Al", "8j", 0.2751, 0.5, 0]], "relaxed_in": "r²SCAN", "starting_structure": "a guess, made by putting other elements into a known structure and scaling its cell"}, "ground_state": {"method": "r²SCAN", "program": "our DFT code", "energy_above_hull_meV_per_atom": 92, "magnetic_order": "ferromagnetic"}, "notes_on_the_results": {"notes": ["Within 1.5 eV of the Fermi level the density of states, per eV and atom and averaged over about 0.1 eV, is highest (1.00) at −1.20 eV. Within 1.5 eV of the Fermi level it is lowest (0.21) at +1.30 eV.", "The remaining notes are on the crystal's structure and ground state.", "In its magnetic order, a distortion strains the crystal by up to 0.2% and shifts atoms by up to 0.02 Å, which is averaged out in the structure that is given."]}, "run_times": {"this_property": ["Our DFT code, r²SCAN single point with density of states (13 atoms, 8×8×8 k-mesh, 15×15×15 k-mesh for the density of states, spin-polarised): 90 s on 16 vCPUs (AMD EPYC)."]}}